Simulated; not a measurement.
{"formula": "Sr2Pt4GaSb3", "space_group": "P-4m2", "property": "optical response and colour of a metal", "method": {"name": "r²SCAN", "program": "dft", "known_error": "In our tests on 21 metals, its reflectance near 633 nm missed the measured one by 4 percentage points in the median, but by 19 to 28 in copper, TiN and AuAl₂, and in an earlier test by 38 in VN."}, "notes": ["The spectrum is that of independent particles, without local fields or spin–orbit coupling. The free electrons' damping isn't calculated, but taken as 0.1 eV. The transitions between bands are smeared by 0.1 eV, and their lifetimes, which would smooth peaks and dips, are left out.", "A reflectance is a flat surface's at normal incidence, and the colour is that of its mirror reflection in daylight. They and ε are means over polarisations. The film is free-standing and has that mean ε, and the sunlight is AM1.5G. The sphere is far smaller than the wavelength, and a value for a range is a mean over photon energy.", "The lowest plasmon is taken as the first energy at which ε₁ rises through zero with an ε₂ under 2, or under 5 if that zero is sharp. The strongest peak of energy loss can lie far higher. Over 8 eV ε₁ often grazes zero, so the plasmon can be many eV wide, and another zero could have counted. Its energy hasn't been tested against measurement."], "values": {"unscreened_plasma_energy_of_free_electrons_eV": 4.57, "least_unscreened_plasma_energy_over_polarisations_eV": 3.63, "polarisation_of_plasmon_and_onset": "across c", "lowest_plasmon_eV": 13.51, "interband_onset_eV": null, "reflectance_percent": {"450 nm": 41, "550 nm": 52, "633 nm": 54, "650 nm": 56}, "permittivity_at_633_nm": {"ε1": -4.2, "ε2": 12}, "interband_ε2": {"0.5 eV": 46, "0.75 eV": 34, "1 eV": 27, "1.25 eV": 17, "1.5 eV": 15, "2 eV": 11, "3 eV": 6.3, "5 eV": 6.7}, "plasmonic_quality_−ε1/ε2_at_633_nm": 0.36, "colour_CIELAB": {"L*": 77, "a*": -4, "b*": 11, "C*": 12}, "sunlight_absorbed_by_an_opaque_piece_percent": 42, "daylight_through_a_10_nm_film_percent": 36, "width_of_hyperbolic_range_eV": 0.0, "absorption_of_a_small_sphere_in_water_um2_per_um3": {"400 to 700 nm": 26, "700 to 1350 nm": 7.4}, "mean_interband_ε2_from_800_to_2500_nm": 26}, "structure": {"cell": {"a": 4.604, "c": 10.556}, "sites": [["Sr", "2g", 0, 0.5, 0.2496], ["Pt", "1a", 0, 0, 0], ["Pt", "1b", 0.5, 0.5, 0], ["Pt", "2g", 0, 0.5, 0.6188], ["Ga", "1c", 0.5, 0.5, 0.5], ["Sb", "1d", 0, 0, 0.5], ["Sb", "2g", 0, 0.5, 0.8698]], "relaxed_in": "r²SCAN", "starting_structure": "a calculated one from the Alexandria database"}, "ground_state": {"method": "r²SCAN", "program": "dft", "energy_above_hull_meV_per_atom": 28, "magnetic_order": "none"}, "notes_on_the_results": {"notes": ["The free electrons' plasma energy is 4.57 eV (5.0 across c and 3.6 along c). The plasmon is given for light polarised across c, where the crystal conducts best. That polarisation's ε₁ first rises through zero at 2.06 eV, but with an ε₂ of 12 that is too damped to count as a plasmon. The lowest zero that is sharp, or has little loss, is the plasmon at 13.51 eV.", "For light polarised across c, the ε₂ of the transitions between bands is already over 1 at 0.3 eV, the lowest energy that is looked at, so no onset is given. A clear window, in which it stays under 1 just above the plasmon, is looked for only where the plasmon lies under 5 eV.", "At 633 nm, by axis, ε is −2.4 + 12i across c and −7.9 + 11i along c. Depending on the polarisation, it reflects 50% across c and 62% along c, a contrast of 12 points.", "The absorption of a small sphere of it in water has no strong, clear peak between 0.5 and 5 eV. The sphere's plasmon needs ε₁ near −3.5 and a small ε₂.", "From 6.60 eV to 8 eV, the highest that is looked at, ε₁ is negative for one polarisation and positive for another, and that is the widest of several such stretches. But to count as hyperbolic it has to be larger in size than ε₂ in both, and no such range is 0.05 eV wide. Within that stretch it comes nearest at 7.85 eV, where ε is −0.92 + 5.9i across c and 0.90 + 5.9i along c."]}, "run_times": {"this_property": ["r²SCAN single point with independent-particle optics (10 atoms, 256 k-points, 128-point k-mesh for the optics, 172 bands, k·p interpolation between the k-points): 2.6 min on 4 vCPUs (AMD EPYC)."]}}